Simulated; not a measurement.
{"material": "Ta₂Si on AlN(000-1)", "family": "contacts to nitride semiconductors", "design": {"semiconductor": "AlN", "face": "(000-1)", "contact": "Ta2Si"}, "name": "Ta₂Si on AlN(000-1)", "semiconductor": "AlN", "semiconductor_face": "(000-1)", "contact": "Ta2Si", "contact_structure": "CuAl₂ type", "contact_space_group": "I4/mcm", "spin": "none, so any magnetic order is left out", "terminating_element": null, "segregated_element": null, "method": "Periodic cells of alternating semiconductor and contact, each with two interfaces and its own orientation of the contact, which takes the strain. The learned potential PET-MAD chose each cell's endings and arrangement. Our DFT code then relaxed all but the semiconductor's middle in r²SCAN (PAW, 480 eV). A barrier joins r²SCAN's Fermi level to the bulk's HSE06 band edges through the electrostatic potential in that middle, with spin–orbit coupling in the valence edge. It is the named face's, and the interface energy is the mean of that face's and the opposite one's. The interface energy is against the bulk semiconductor and the strained contact, whose strain energy is the learned potential's, at the chemical potentials given, which are in the middle of any range that is left free, and against the pure element for any added atoms. That with no reservoir has each cell at the potentials that favour it least, of those that the two crystals allow. A relaxation has settled once its forces are under 0.12 eV/Å and the next step promises under 0.03 eV, or once they are under 0.35 eV/Å and two steps have gained under 0.03 eV.", "check_against_measurements": {"summary": "This method failed its comparison with measurements on such contacts. Against published electron barriers of 13 contacts on GaN and AlN, it was 1.16 eV off (root mean square), though studies of n-type and p-type layers differ by more than that among themselves. Within one study, the difference between two contacts was 1.00 eV off, which is worse than the 0.42 eV of predicting none. AlGaN₂, BN, most compounds and interface energies are unchecked. That comparison came before the search was made to favour stoichiometric faces, and a rerun of most of its cases was still worse than predicting none. The calculated gaps of GaN and AlN are 3.15 and 5.61 eV, against a measured 3.43 (Liu et al., MRS Proceedings) and 6.02 (Physical Review B 82, 075208, 2010). So these values are this method's, and aren't known to be a real contact's.", "properties": {}}, "notes": ["on this polar face the barrier is rough, as the potential's slope in the semiconductor's middle is followed in a straight line to the face", "every interface is clean and at 0 K; the search lets the outer 3 to 4 Å of each crystal mix, which for a reactive metal can take up most or all of the contact, as that may be only 11 Å thick", "the search is short and can miss the lowest arrangement, and the barriers have no image lowering or band bending", "the k-mesh is shifted to leave out the zone's centre, so states at a band's very edge aren't sampled; a negative barrier means that the Fermi level lies in the band, and its size is rough", "VASP supplied the band edges' small steps from the k-mesh to the true extrema, and the spin–orbit shift", "in choosing the cells, any more or less N than a stoichiometric face has was priced at whichever end of the semiconductor's range of chemical potentials favours it least", "the search could add or remove outer atoms, so the element that meets the contact needn't be the one that usually ends this face"], "electron_barrier_eV": 2.29, "hole_barrier_eV": 3.32, "hse06_band_gap_eV": 5.61, "interface_energy_J_per_m2": 2.42, "interface_energy_with_no_reservoir_J_per_m2": 2.56, "values_are": "means over the cells", "cells_without_a_result": 0, "barrier_standard_error_eV": 0.28, "barrier_standard_error_is": "from these cells' scatter", "chemical_potentials_against_the_elements_eV": {"Al": -1.63, "N": -1.63, "Ta": -0.46, "Si": -0.92}, "cells": [{"contact_face": "(110)", "contact_strains_percent": [6.9, 6.4], "area_angstrom2": 25.1, "formula": "Al27N27Si7Ta12", "electron_barrier_eV": 2.57, "hole_barrier_eV": 3.04, "interface_energy_J_per_m2": 2.01, "rough_electron_barrier_at_the_opposite_face_eV": 1.89, "k_mesh": [6, 6, 1], "largest_force_eV_per_angstrom": 0.041, "relaxation_settled": true, "thickest_mixed_layer_angstrom": 0.0, "contact_atoms": 19, "contact_atoms_over_3.6_angstrom_from_the_semiconductors": 12, "structure_from_the_learned_potential": {"lattice_angstrom": [[4.659, 2.69, 0.0], [-4.659, 2.69, 0.0], [-0.522, 0.777, 35.756]], "species": ["Ta", "Ta", "Ta", "Si", "Si", "Ta", "Al", "Al", "Al", "N", "N", "N", "Al", "Al", "Al", "N", "N", "N", "Al", "Al", "Al", "N", "N", "N", "Al", "Al", "Al", "N", "N", "N", "Al", "Al", "Al", "N", "N", "N", "Al", "Al", "Al", "N", "N", "N", "Al", "Al", "Al", "N", "N", "N", "Al", "Al", "Al", "N", "N", "N", "Al", "Al", "Al", "N", "N", "N", "Si", "Ta", "Ta", "Ta", "Si", "Si", "Ta", "Ta", "Ta", "Ta", "Si", "Si", "Ta"], "cartesian_positions_angstrom": [[-2.245, 2.238, -14.811], [3.925, 2.322, -14.809], [0.86, 2.29, -13.497], [-1.488, 3.611, -12.686], [-3.831, 2.282, -12.683], [-1.454, 0.954, -12.373], [1.475, 2.643, -10.35], [-1.554, 2.764, -10.192], [0.065, 5.34, -10.195], [3.095, 3.579, -9.804], [0.021, 3.573, -9.61], [1.553, 0.919, -9.609], [3.097, 3.581, -7.772], [0.01, 3.58, -7.711], [1.552, 0.908, -7.71], [-0.014, 0.007, -7.189], [-1.553, 2.673, -7.19], [1.568, 2.698, -7.166], [-1.552, 2.682, -5.262], [-0.006, 0.003, -5.262], [1.56, 2.694, -5.252], [1.553, 0.894, -4.698], [-1.551, 0.897, -4.683], [-0.002, 3.586, -4.698], [1.553, 0.897, -2.781], [-1.553, 0.897, -2.781], [0.0, 3.586, -2.781], [-1.553, 2.69, -2.193], [0.0, 0.0, -2.193], [1.553, 2.69, -2.193], [-1.553, 2.69, -0.294], [0.0, 0.0, -0.294], [1.553, 2.69, -0.294], [1.553, 0.897, 0.294], [-1.553, 0.897, 0.294], [0.0, 3.586, 0.294], [1.553, 0.897, 2.193], [-1.553, 0.897, 2.193], [0.0, 3.586, 2.193], [-1.553, 2.69, 2.781], [0.0, 0.0, 2.781], [1.553, 2.69, 2.781], [-1.55, 2.691, 4.673], [0.001, -0.002, 4.673], [1.552, 2.691, 4.67], [1.554, 0.898, 5.278], [-1.554, 0.895, 5.277], [0.002, 3.586, 5.294], [3.103, 3.584, 7.157], [1.554, 0.9, 7.158], [0.003, 3.586, 7.183], [0.0, 0.014, 7.779], [-1.561, 2.682, 7.779], [1.562, 2.683, 7.801], [0.008, 0.044, 9.653], [-1.573, 2.664, 9.651], [1.581, 2.67, 9.688], [-0.001, 3.591, 10.149], [-3.092, 3.571, 10.326], [-1.552, 0.897, 10.334], [-0.232, 3.899, 11.885], [-2.926, 3.286, 12.435], [-1.46, 0.801, 12.475], [0.429, 2.89, 14.027], [2.738, 1.75, 14.602], [0.243, 0.316, 14.61], [-2.022, 1.737, 15.354], [-0.397, 4.304, 16.735], [1.075, 1.771, 16.681], [-2.01, 1.719, 18.134], [0.32, 0.382, 18.819], [2.643, 1.716, 18.822], [0.321, 3.076, 19.521]]}, "structure_relaxed_in_r2scan": {"lattice_angstrom": [[4.659, 2.69, 0.0], [-4.659, 2.69, 0.0], [-0.54, 0.797, 35.714]], "species": ["Ta", "Ta", "Ta", "Si", "Si", "Ta", "Al", "Al", "Al", "N", "N", "N", "Al", "Al", "Al", "N", "N", "N", "Al", "Al", "Al", "N", "N", "N", "Al", "Al", "Al", "N", "N", "N", "Al", "Al", "Al", "N", "N", "N", "Al", "Al", "Al", "N", "N", "N", "Al", "Al", "Al", "N", "N", "N", "Al", "Al", "Al", "N", "N", "N", "Al", "Al", "Al", "N", "N", "N", "Si", "Ta", "Ta", "Ta", "Si", "Si", "Ta", "Ta", "Ta", "Ta", "Si", "Si", "Ta"], "cartesian_positions_angstrom": [[-2.237, 2.262, -14.825], [3.948, 2.327, -14.82], [0.875, 2.294, -13.464], [-1.485, 3.612, -12.679], [-3.825, 2.285, -12.68], [-1.481, 0.936, -12.305], [1.458, 2.635, -10.364], [-1.562, 2.778, -10.227], [0.071, 5.328, -10.226], [3.1, 3.584, -9.802], [0.011, 3.572, -9.599], [1.545, 0.914, -9.599], [3.098, 3.582, -7.812], [0.008, 3.58, -7.729], [1.551, 0.907, -7.729], [-0.016, 0.008, -7.178], [-1.555, 2.672, -7.178], [1.57, 2.7, -7.16], [-1.554, 2.681, -5.271], [-0.008, 0.004, -5.271], [1.561, 2.694, -5.263], [1.552, 0.895, -4.689], [-1.552, 0.898, -4.673], [-0.001, 3.587, -4.689], [1.553, 0.897, -2.781], [-1.553, 0.897, -2.781], [0.0, 3.586, -2.781], [-1.553, 2.69, -2.193], [0.0, 0.0, -2.193], [1.553, 2.69, -2.193], [-1.553, 2.69, -0.294], [0.0, 0.0, -0.294], [1.553, 2.69, -0.294], [1.553, 0.897, 0.294], [-1.553, 0.897, 0.294], [0.0, 3.586, 0.294], [1.553, 0.897, 2.193], [-1.553, 0.897, 2.193], [0.0, 3.586, 2.193], [-1.553, 2.69, 2.781], [0.0, 0.0, 2.781], [1.553, 2.69, 2.781], [-1.55, 2.688, 4.685], [0.001, -0.004, 4.685], [1.551, 2.689, 4.681], [1.554, 0.896, 5.262], [-1.554, 0.892, 5.263], [0.002, 3.584, 5.28], [3.103, 3.579, 7.162], [1.555, 0.896, 7.161], [0.004, 3.583, 7.194], [0.002, 0.012, 7.75], [-1.562, 2.677, 7.748], [1.563, 2.677, 7.773], [0.002, 0.045, 9.654], [-1.581, 2.654, 9.647], [1.588, 2.663, 9.691], [-0.006, 3.585, 10.103], [-3.091, 3.564, 10.286], [-1.552, 0.894, 10.284], [-0.243, 3.893, 11.83], [-2.939, 3.308, 12.43], [-1.448, 0.773, 12.483], [0.397, 2.96, 14.016], [2.711, 1.781, 14.6], [0.247, 0.366, 14.6], [-2.042, 1.799, 15.309], [-0.406, 4.355, 16.733], [1.078, 1.775, 16.679], [-2.025, 1.761, 18.124], [0.307, 0.425, 18.793], [2.634, 1.754, 18.792], [0.309, 3.117, 19.474]]}}, {"contact_face": "(100)", "contact_strains_percent": [6.4, 0.8], "area_angstrom2": 33.4, "formula": "Al36N36Si8Ta16", "electron_barrier_eV": 2.01, "hole_barrier_eV": 3.6, "interface_energy_J_per_m2": 2.82, "rough_electron_barrier_at_the_opposite_face_eV": 2.24, "k_mesh": [6, 4, 1], "largest_force_eV_per_angstrom": 0.041, "relaxation_settled": true, "thickest_mixed_layer_angstrom": 0.0, "contact_atoms": 24, "contact_atoms_over_3.6_angstrom_from_the_semiconductors": 16, "structure_from_the_learned_potential": {"lattice_angstrom": [[4.659, 2.69, 0.0], [-3.106, 5.38, 0.0], [1.515, -0.915, 34.828]], "species": ["Ta", "Ta", "Si", "Si", "Ta", "Ta", "Ta", "Ta", "Al", "Al", "Al", "Al", "N", "N", "N", "N", "Al", "Al", "Al", "Al", "N", "N", "N", "N", "Al", "Al", "Al", "Al", "N", "N", "N", "N", "Al", "Al", "Al", "Al", "N", "N", "N", "N", "Al", "Al", "Al", "Al", "N", "N", "N", "N", "Al", "Al", "Al", "Al", "N", "N", "N", "N", "Al", "Al", "Al", "Al", "N", "N", "N", "N", "Al", "Al", "Al", "Al", "N", "N", "N", "N", "Al", "Al", "Al", "Al", "N", "N", "N", "N", "Si", "Si", "Ta", "Ta", "Ta", "Ta", "Si", "Si", "Ta", "Ta", "Ta", "Ta", "Si", "Si", "Ta", "Ta"], "cartesian_positions_angstrom": [[0.671, 2.401, -14.994], [0.86, 7.45, -14.995], [-1.564, 3.583, -14.186], [0.766, 4.926, -14.184], [-1.464, 6.092, -12.918], [2.984, 3.748, -12.915], [0.043, 3.47, -12.222], [1.476, 6.378, -12.224], [1.703, 2.606, -10.307], [0.005, 0.17, -10.308], [3.061, 5.292, -10.224], [-0.095, 5.383, -10.225], [0.03, 3.53, -9.787], [1.52, 6.33, -9.786], [1.545, 0.9, -9.561], [3.106, 3.575, -9.562], [0.018, 3.569, -7.785], [1.547, 6.3, -7.786], [1.546, 0.896, -7.681], [3.102, 3.58, -7.682], [-1.555, 2.713, -7.214], [0.02, 5.365, -7.214], [1.541, 2.691, -7.152], [1.549, 8.057, -7.152], [3.106, 5.391, -5.272], [0.011, 5.373, -5.272], [0.0, -0.008, -5.246], [1.547, 2.693, -5.246], [1.552, 6.27, -4.688], [1.56, 0.892, -4.697], [3.106, 3.594, -4.697], [-0.005, 3.588, -4.688], [1.553, 6.276, -2.781], [1.553, 0.897, -2.781], [3.106, 3.586, -2.781], [0.0, 3.586, -2.781], [3.106, 5.38, -2.193], [0.0, 5.38, -2.193], [0.0, 0.0, -2.193], [1.553, 2.69, -2.193], [3.106, 5.38, -0.294], [0.0, 5.38, -0.294], [0.0, 0.0, -0.294], [1.553, 2.69, -0.294], [1.553, 6.276, 0.294], [1.553, 0.897, 0.294], [3.106, 3.586, 0.294], [0.0, 3.586, 0.294], [1.553, 6.276, 2.193], [1.553, 0.897, 2.193], [3.106, 3.586, 2.193], [0.0, 3.586, 2.193], [3.106, 5.38, 2.781], [0.0, 5.38, 2.781], [0.0, 0.0, 2.781], [1.553, 2.69, 2.781], [3.106, 5.381, 4.664], [0.003, 5.376, 4.679], [-0.001, 0.003, 4.679], [1.555, 2.689, 4.664], [1.56, 6.274, 5.281], [1.555, 0.903, 5.281], [3.095, 3.594, 5.286], [0.002, 3.572, 5.286], [1.557, 0.906, 7.163], [1.563, 6.275, 7.163], [0.008, 3.558, 7.169], [3.085, 3.608, 7.169], [0.004, 5.354, 7.727], [4.64, 2.706, 7.726], [-1.547, 2.702, 7.854], [1.567, 2.689, 7.855], [0.01, 5.292, 9.567], [4.589, 2.74, 9.567], [-1.527, 2.73, 9.766], [1.6, 2.691, 9.768], [1.462, 6.327, 10.148], [-1.555, 6.17, 10.15], [3.146, 3.642, 10.414], [0.069, 3.593, 10.417], [0.964, 6.526, 11.873], [-1.629, 5.64, 11.876], [3.731, 3.736, 12.592], [0.446, 4.055, 12.594], [2.233, 1.604, 13.802], [-2.157, 3.822, 13.804], [-0.034, 2.592, 14.688], [2.224, 4.055, 14.69], [4.488, 2.857, 15.672], [0.058, 5.147, 15.674], [2.957, 5.552, 16.75], [1.624, 2.476, 16.752], [0.731, 6.694, 17.734], [-1.606, 5.36, 17.736], [0.593, 4.237, 18.649], [3.961, 3.779, 18.648]]}, "structure_relaxed_in_r2scan": {"lattice_angstrom": [[4.659, 2.69, 0.0], [-3.106, 5.38, 0.0], [1.531, -0.909, 34.792]], "species": ["Ta", "Ta", "Si", "Si", "Ta", "Ta", "Ta", "Ta", "Al", "Al", "Al", "Al", "N", "N", "N", "N", "Al", "Al", "Al", "Al", "N", "N", "N", "N", "Al", "Al", "Al", "Al", "N", "N", "N", "N", "Al", "Al", "Al", "Al", "N", "N", "N", "N", "Al", "Al", "Al", "Al", "N", "N", "N", "N", "Al", "Al", "Al", "Al", "N", "N", "N", "N", "Al", "Al", "Al", "Al", "N", "N", "N", "N", "Al", "Al", "Al", "Al", "N", "N", "N", "N", "Al", "Al", "Al", "Al", "N", "N", "N", "N", "Si", "Si", "Ta", "Ta", "Ta", "Ta", "Si", "Si", "Ta", "Ta", "Ta", "Ta", "Si", "Si", "Ta", "Ta"], "cartesian_positions_angstrom": [[0.64, 2.418, -14.99], [0.861, 7.414, -14.99], [-1.579, 3.571, -14.199], [0.751, 4.916, -14.199], [-1.466, 6.048, -12.998], [2.953, 3.775, -12.998], [0.021, 3.488, -12.225], [1.478, 6.344, -12.225], [1.713, 2.619, -10.342], [0.018, 0.174, -10.342], [3.057, 5.282, -10.238], [-0.109, 5.386, -10.238], [0.019, 3.535, -9.766], [1.518, 6.318, -9.766], [1.542, 0.919, -9.56], [3.12, 3.566, -9.56], [0.018, 3.57, -7.816], [1.548, 6.3, -7.816], [1.544, 0.901, -7.71], [3.105, 3.577, -7.71], [-1.555, 2.712, -7.203], [0.018, 5.367, -7.203], [1.542, 2.695, -7.142], [1.552, 8.057, -7.142], [3.105, 5.391, -5.287], [0.01, 5.373, -5.287], [0.0, -0.008, -5.256], [1.546, 2.694, -5.256], [1.552, 6.27, -4.677], [1.56, 0.893, -4.684], [3.106, 3.594, -4.684], [-0.006, 3.588, -4.677], [1.553, 6.276, -2.781], [1.553, 0.897, -2.781], [3.106, 3.586, -2.781], [0.0, 3.586, -2.781], [3.106, 5.38, -2.193], [0.0, 5.38, -2.193], [0.0, 0.0, -2.193], [1.553, 2.69, -2.193], [3.106, 5.38, -0.294], [0.0, 5.38, -0.294], [0.0, 0.0, -0.294], [1.553, 2.69, -0.294], [1.553, 6.276, 0.294], [1.553, 0.897, 0.294], [3.106, 3.586, 0.294], [0.0, 3.586, 0.294], [1.553, 6.276, 2.193], [1.553, 0.897, 2.193], [3.106, 3.586, 2.193], [0.0, 3.586, 2.193], [3.106, 5.38, 2.781], [0.0, 5.38, 2.781], [0.0, 0.0, 2.781], [1.553, 2.69, 2.781], [3.106, 5.38, 4.673], [0.003, 5.375, 4.688], [-0.003, 0.005, 4.688], [1.554, 2.689, 4.673], [1.56, 6.276, 5.268], [1.556, 0.903, 5.268], [3.094, 3.595, 5.275], [0.001, 3.572, 5.275], [1.559, 0.906, 7.167], [1.564, 6.277, 7.167], [0.008, 3.556, 7.176], [3.083, 3.609, 7.176], [0.007, 5.356, 7.701], [4.642, 2.708, 7.701], [-1.549, 2.704, 7.824], [1.568, 2.686, 7.824], [0.01, 5.295, 9.566], [4.59, 2.741, 9.566], [-1.532, 2.728, 9.778], [1.596, 2.688, 9.778], [1.458, 6.33, 10.125], [-1.554, 6.168, 10.125], [3.147, 3.636, 10.356], [0.063, 3.597, 10.356], [1.003, 6.496, 11.868], [-1.637, 5.69, 11.868], [3.682, 3.74, 12.581], [0.421, 4.008, 12.582], [2.198, 1.617, 13.807], [-2.16, 3.785, 13.808], [-0.045, 2.594, 14.689], [2.223, 4.044, 14.689], [4.463, 2.872, 15.675], [0.06, 5.12, 15.675], [2.929, 5.566, 16.712], [1.625, 2.444, 16.712], [0.725, 6.696, 17.71], [-1.604, 5.35, 17.71], [0.59, 4.248, 18.63], [3.973, 3.767, 18.63]]}}], "notes_on_the_results": {"notes": ["the search could add or remove atoms at the chemical potentials given, as if from a reservoir, and the interface energy includes what that gained; had the two crystals been their only source, with pure elements left over, the same cells would give 2.56 J/m², or less if those elements reacted in turn"]}, "run_times": ["structure search with the learned potential PET-MAD, 4 runs (73 to 176 atoms): 355 to 1,288 s each on 16 vCPUs (AMD EPYC, Intel Xeon).", "r²SCAN relaxation in our DFT code, 2 runs (73 to 96 atoms): 139 to 255 s each on 16 vCPUs (AMD EPYC, Intel Xeon).", "r²SCAN single point in our DFT code (73 atoms): 154 s on 16 vCPUs (Intel Xeon).", "r²SCAN single point in our DFT code (96 atoms): 42 s on 16 vCPUs (AMD EPYC)."]}